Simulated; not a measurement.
{"formula": "Li4GaTaO6", "space_group": "C2", "property": "spin–orbit splittings at the band edges", "method": {"name": "r²SCAN with spin–orbit coupling", "program": "dft", "known_error": "In our tests on 11 semiconductors with no atom heavier than tellurium, r²SCAN's split-off energies were typically 5% under the measured ones (in Carrier and Wei, arXiv:cond-mat/0403409), while its gaps are usually too narrow, and its spin splittings have had only one test against measurement (Sakano et al., arXiv:1205.3005)."}, "notes": ["The bands, and so the gap, were made self-consistent with spin–orbit coupling, with no atom moved.", "Coordinates of k are in the reciprocal axes of the conventional cell.", "The remaining notes are on the crystal's structure and ground state.", "In a wide-gap oxide of Ti, V, Nb, Ta, Mo or W, the gap in r²SCAN is typically 0 to 15% below the measured edge of absorption, by our tests."], "structure": {"cell": {"a": 5.121, "b": 8.851, "c": 5.125, "beta": 109.55}, "sites": [["Li", "2a", 0, 0, 0], ["Li", "2a", 0, 0.3174, 0], ["Li", "2a", 0, 0.6752, 0], ["Li", "2b", 0, 0.161, 0.5], ["Ga", "2b", 0, 0.8294, 0.5], ["Ta", "2b", 0, 0.4948, 0.5], ["O", "4c", 0.2222, 0.6617, 0.7334], ["O", "4c", 0.2457, 0.4847, 0.2715], ["O", "4c", 0.2464, 0.8392, 0.2693]], "relaxed_in": "r²SCAN", "starting_structure": "a calculated one from the Open Quantum Materials Database"}, "values": {"r²SCAN_gap_without_the_coupling_eV": 4.7, "r²SCAN_gap_with_the_coupling_eV": 4.67, "valence_top_at": "near k = (0.28, 0.12, −0.06)", "conduction_bottom_at": "near k = (0.01, 0, −0.5)", "valence_spin_splitting_meV": 17, "conduction_spin_splitting_meV": 5, "conduction_spin_splitting_coefficient_α_eV_Å": 0.16}, "ground_state": {"method": "r²SCAN", "program": "dft", "energy_above_hull_meV_per_atom": 40, "magnetic_order": "none"}, "notes_on_the_results": {"notes": ["Without the coupling, neither edge is a threefold level that lies clear of the other bands, so no split-off energy is given.", "Spins at the valence edge: the band's two branches lie 17 meV apart. The edge is a valley away from the k-points at which time reversal makes them meet, so it has no linear coefficient. Of such points the band comes nearest to the edge at the zone-boundary point k = (0, 1, 0), 21 meV lower, near which its branches part by 2αk, with α of 0.06 eV Å along [0 1 0], under 0.05 along [1 0 −1], and next to nothing at right angles to both.", "Spins at the conduction edge: the band's two branches lie 4.6 meV apart. The edge lies 0.017 Å⁻¹ from the zone-boundary point k = (0, 0, 0.5), where time reversal makes them meet, and 1.3 meV lower than the band there. Near that point they part by 2αk, with a linear coefficient α of 0.16 eV Å roughly along [3 0 −1], 0.13 along [0 1 0], and next to nothing at right angles to both. The spins point towards the point or away from it, in a radial pattern. Their component along any one axis makes up at most 58% of their squared length, with each direction of k weighted by its splitting squared. Rashba's pattern makes up 0% of the spins' squared length, with the same weights."]}, "run_times": {"this_property": ["r²SCAN+SOC single point with band energies (12 atoms, 84 k-points, with a search for the band edges over many further k-points): 29 s on 16 vCPUs (Intel Xeon)."]}}